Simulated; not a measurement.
{"step": "HCHO* → CH2* + O*", "covered_by": "CH3*, 6 in the cell, or 5.9 a nm²", "face": "Ru(0001)", "about": "Part of a network of reactions for the thermal atomic layer deposition of Ru on itself. The slab was cut from the crystal at rev-vdW-DF2's lattice (a = 2.711, c = 4.276 Å), and is 6.4 Å thick, with its lowest 50% of atoms held. In rev-vdW-DF2's tests of this slab with Cl, CO and an adatom, a finer k-mesh than the energies' moved an energy of adsorption by up to 0.01 eV (0.5%), a wider cell (where the site was the same) by 0.01 eV (0.6%), and more held layers by 0.07 eV (3.3%), where the percentages are of those energies' mean size.", "method": "Plane-wave PAW DFT in our DFT code. rev-vdW-DF2 made the structures and vibrations, from starts that learned potentials proposed, and r²SCAN+rVV10, optB88-vdW and RPBE are single points on those structures. optB88-vdW is close kin to rev-vdW-DF2, so their agreement shows little. RPBE has no dispersion, so it binds large fragments too weakly, to the slab and to each other. A star marks what is adsorbed. Energies are electronic, with no zero-point energy unless they say so. PET-MAD ran with D3 dispersion. The slab is Ru64, with its lowest 32 atoms held, in a cell of 1.02 nm² by 22.5 Å, with a dipole correction. Its k-mesh is 2×2 shifted for structures and 3×3 shifted for energies, which are extrapolated from a Gaussian smearing of 0.2 eV. Each energy had a search for lower electronic states. rev-vdW-DF2's also tested for a magnet, and the other methods have spin only where it found one. In a bond or a structure the slab's atoms are marked (s) and the layer's (l), and z is from the slab's highest atom under the layer alone. Atoms count as bonded within 1.22 times the sum of their covalent radii plus 0.1 Å, and hollows of different stacking aren't told apart. Wavenumbers are with the slab held still, so by the reduced mass the stretch of a bond to one of its atoms is too low, by up to about half where that atom is much the lighter. The layer is held still too, so the stretch of a heavy atom's bond to one of its light atoms can be several times too low. The layer's copies are spectators, and whatever the equation names is added to them. Every structure has that same count, which stay whole on the slab but are arranged anew, and its energy is taken against the layer alone, as its own search arranged it, which needn't be the lowest way. What is added can squeeze the spectators into the rest of a small cell, which can cost more than on a wide face at this coverage. Only a metal atom that is added, bare or in a complex, may bond to spectators, and not if one of its ligands is their like. Any other bond to one counts as another species, and so as another step. Whether such a layer would form, or last at a process's temperature, isn't tested here. Each reactant and product is at its lowest found, in a cell of its own with the whole layer.", "the_layer_alone_in_rev-vdW-DF2": {"copies_by_their_bonds": {"C to 3 Ru": 4, "C to 2 Ru": 2}}, "search": "The learned potential PET-MAD began 18 scans and 40 guesses with the bonds half made, tried tops in 112 further arrangements of the spectators, and refined the lowest. DFT tried 3 of its lowest paths, and a lower one may exist. Moves between sites, of the spectators too, are taken to be faster than the step.", "known_errors": ["Against 15 barriers of small molecules on Ru, Rh, Ir and NiAl, derived from measurements (three are those of functionals that match molecular beams, one of them RPBE), the mean absolute error was 0.41 eV (46% of the mean size) in rev-vdW-DF2, 0.50 (55%) in r²SCAN+rVV10, 0.35 (39%) in optB88-vdW and 0.16 (18%) in RPBE. On average rev-vdW-DF2 put the 7 from the gas 0.56 eV (77%) too low, the 5 splittings on the surface 0.29 eV (31%) too low and the 3 recombinations 0.28 eV (22%) too high. In rev-vdW-DF2, 29 differences between them of over 0.2 eV (0.87 on average) were 58% off, and 86% had the right sign. So rev-vdW-DF2 missed our pass mark (0.2 eV and 25%, with differences under 50% off and 85% right in sign). RPBE met it. Trends between faces are barely tested. No measured case had a halogen, a precursor or a large ligand, or was on Mo or a silicide.", "That check is of clean faces. Among spectators only two values were checked, water's binding among O on Ru and CO's barrier to burning among O on Rh (with 0.44 of a layer, against the measured 0.5), and the mean absolute error was 0.18 eV (20% of the mean size) in rev-vdW-DF2, 0.33 (37%) in r²SCAN+rVV10, 0.18 (21%) in optB88-vdW and 0.27 (30%) in RPBE. These are too few for a pass.", "A lower arrangement may exist. A fragment that is no step's reactant has seldom had such a start.", "Of 161 random states and tops on covered faces, a search twice as long from another seed found one lower by over 0.1 eV for 29 (18%), by 1.12 eV at most, and only a higher one for 25. It found one for 1 of the 2 that had none.", "In 14 random cases with no spin in the narrower cells, VASP's r²SCAN+rVV10 gave the saddles' heights over their two ends within 0.008 eV of this program's on average (1.0% of their mean size), and 0.04 eV at worst."], "outcome": "The top is a saddle that was converged on DFT's forces, with a negative curvature along its mode. DFT relaxations from its two sides gave the structures before and after it. Those could stop at 0.05 eV/Å, so either may be a shelf and no true minimum.", "top_above_the_reactants_eV": {"covered": {"rev-vdW-DF2": 0.86, "r²SCAN+rVV10": 0.99, "optB88-vdW": 0.75, "RPBE": 0.72, "range": "0.27 eV, 33% of their mean size (0.24 eV without RPBE)"}, "clean": {"rev-vdW-DF2": 0.83, "r²SCAN+rVV10": 0.89, "optB88-vdW": 0.82, "RPBE": 0.85}}, "top_above_the_free_molecule_eV": {"covered": {"rev-vdW-DF2": -0.29, "r²SCAN+rVV10": -0.31, "optB88-vdW": -0.5, "RPBE": 0.47, "range": "0.97 eV, 247% of their mean size (0.21 eV without RPBE)", "signs": "differ, but only by RPBE's"}, "clean": {"rev-vdW-DF2": -0.56, "r²SCAN+rVV10": -0.72, "optB88-vdW": -0.54, "RPBE": 0.26}}, "top_above_the_products_eV": {"covered": {"rev-vdW-DF2": 1.78, "r²SCAN+rVV10": 2.01, "optB88-vdW": 1.61, "RPBE": 1.62, "range": "0.40 eV, 23% of their mean size (0.40 eV without RPBE)"}, "clean": {"rev-vdW-DF2": 2.01, "r²SCAN+rVV10": 2.24, "optB88-vdW": 1.9, "RPBE": 1.87}}, "reaction_energy_eV": {"covered": {"rev-vdW-DF2": -0.92, "r²SCAN+rVV10": -1.02, "optB88-vdW": -0.87, "RPBE": -0.9, "range": "0.15 eV, 16% of their mean size (0.15 eV without RPBE)", "signs": "agree"}, "clean": {"rev-vdW-DF2": -1.17, "r²SCAN+rVV10": -1.35, "optB88-vdW": -1.08, "RPBE": -1.02}}, "rise_of_the_top_from_the_clean_face_eV": {"rev-vdW-DF2": 0.27, "r²SCAN+rVV10": 0.42, "optB88-vdW": 0.05, "RPBE": 0.21, "range": "0.37 eV, 156% of their mean size (0.37 eV without RPBE)", "signs": "agree"}, "rates": {"about": "By transition-state theory, at kT/h over the highest in free energy of the top and the two sides, with no tunnelling, diffusion or count of equivalent paths. Where two fragments meet, a constant is per site, and is to be multiplied by both coverages. The adsorbate's atoms vibrate harmonically on a rigid slab, with imaginary modes and those under 50 cm⁻¹ raised to that, which understates the entropy of what is loosely bound. They leave out the layer's own vibrations and the entropy of its arrangements.", "°C": [200, 300, 400], "forward": {"rev-vdW-DF2_zero_point_change_to_the_top_eV": -0.09, "rev-vdW-DF2_prefactor_over_the_top_at_300_°C_per_s": "1.6e+13", "log10_rate_constant_per_s": {"rev-vdW-DF2": [4.9, 6.4, 7.5], "r²SCAN+rVV10": [3.6, 5.3, 6.6], "optB88-vdW": [6.1, 7.4, 8.4], "RPBE": [6.4, 7.7, 8.6], "range": [2.8, 2.4, 2.0], "range_without_RPBE": [2.5, 2.1, 1.8]}}, "backward": {"rev-vdW-DF2_zero_point_change_to_the_top_eV": 0.02, "rev-vdW-DF2_prefactor_over_the_top_at_300_°C_per_s": "2.7e+13", "log10_rate_constant_per_s": {"rev-vdW-DF2": [-5.8, -2.4, 0.0], "r²SCAN+rVV10": [-8.2, -4.4, -1.7], "optB88-vdW": [-4.0, -0.9, 1.3], "RPBE": [-4.1, -1.0, 1.2], "range": [4.2, 3.5, 3.0], "range_without_RPBE": [4.2, 3.5, 3.0]}}, "from_the_gas": {"about": "Of an ideal gas that is trapped at every collision, and then either leaves or takes this step, on 15 sites a nm². It assumes a free way to where the path begins, which may be a ready hole in the layer, so the real chance may be orders of magnitude lower.", "collisions_per_site_and_s_at_10_Pa": [15000.0, 13000.0, 12000.0], "log10_chance_per_collision_if_the_way_in_is_free": {"rev-vdW-DF2": [-1.2, -1.6, -1.9], "r²SCAN+rVV10": [-1.0, -1.5, -1.7], "optB88-vdW": [0.0, -0.2, -0.5], "RPBE": [-9.2, -8.2, -7.5], "range": [9.2, 8.0, 7.0], "range_without_RPBE": [1.2, 1.4, 1.4]}}}, "in_rev-vdW-DF2": {"apart": {"HCHO*": "C to 1 Ru; O to 2 Ru", "CH2*": "C to 3 Ru; H to 1 Ru", "O*": "O to 3 Ru"}, "along_the_path": {"before": {"eV_against_the_top_on_the_structures_mesh": -0.83, "parting_C1–O4_Å": 1.42, "bonded": "C to 1 Ru; O to 2 Ru"}, "top": {"eV_against_the_top_on_the_structures_mesh": 0.0, "parting_C1–O4_Å": 2.02, "bonded": "C to 1 Ru; O to 2 Ru"}, "after": {"eV_against_the_top_on_the_structures_mesh": -0.95, "parting_C1–O4_Å": 3.3, "bonded": "C to 2 Ru; O to 3 Ru"}}, "at_the_top": {"bonds_to_the_slab_Å": {"C1–Ru(s)": [1.98], "O4–Ru(s)": [2.04, 2.06]}, "own_bonds_Å": {"C1–H2": 1.1, "C1–H3": 1.1}, "bader_charge_e": -0.9, "bader_charges_e": {"C1": -0.15, "H2": 0.04, "H3": 0.04, "O4": -0.83}, "work_function_eV": {"the_layer_alone": 3.84, "with_it": 4.41}, "wavenumbers_cm-1": "446i 167 175 272 482 539 630 642 929 1332 2958 3034", "to_the_nearest_spectators_Å": ["H3–H(l) 2.28", "H2–H(l) 2.33", "H3–H(l) 2.79"], "structure_Å": "C1 0.00 0.00 1.90; H2 -0.54 -0.73 2.52; H3 0.41 0.81 2.52; O4 -1.69 1.02 1.50; Ru(s) 0.65 -0.37 0.07; Ru(s) -2.04 -0.29 -0.05; Ru(s) -0.74 1.96 -0.05; H(l) 2.46 1.72 2.11; H(l) -1.13 -2.94 2.10; H(l) -0.22 3.53 2.52"}}, "doubts": ["The barrier to getting through the layer from the gas has no estimate here, and may be what limits this step."], "run_times": ["a search for a fragment's layers with the learned potential PET-MAD (120 atoms): 2,572 s on 16 vCPUs (AMD EPYC).", "anneals by molecular dynamics, and relaxations with a learned potential, and not DFT (88 atoms): 100 s on one shared H100.", "relaxations with a learned potential, and not DFT (88 atoms): 2 s on one shared H100.", "rev-vdW-DF2 relaxation of a slab in our DFT code, 4 runs (88 atoms): 51 to 123 s each on 16 vCPUs (AMD EPYC).", "rev-vdW-DF2 single point on a slab in our DFT code, with a search for lower electronic states, 3 runs (88 to 92 atoms): 33 to 220 s each on 16 vCPUs (AMD EPYC).", "a search for a fragment's poses with the learned potential PET-MAD (68 atoms): 86 s on 16 vCPUs (AMD EPYC).", "a search for a step's saddles with the learned potential PET-MAD, 2 runs (68 to 92 atoms): 395 to 1,753 s each on 16 vCPUs (AMD EPYC, Intel Xeon).", "a search for a fragment's poses among spectators with the learned potential PET-MAD (92 atoms): 300 s on 16 vCPUs (AMD EPYC).", "rev-vdW-DF2 search for a saddle and its ends in our DFT code, with the learned potential PET-MAD choosing the steps (92 atoms): 704 s on 16 vCPUs (AMD EPYC).", "r²SCAN+rVV10 single point on a slab in our DFT code, with a search for lower electronic states, 2 runs (88 to 92 atoms): 124 to 414 s each on 16 vCPUs (AMD EPYC, Intel Xeon).", "optB88-vdW single point on a slab in our DFT code, with a search for lower electronic states, 2 runs (88 to 92 atoms): 43 to 96 s each on 16 vCPUs (AMD EPYC).", "RPBE single point on a slab in our DFT code, with a search for lower electronic states, 2 runs (88 to 92 atoms): 45 to 76 s each on 16 vCPUs (AMD EPYC, Intel Xeon).", "rev-vdW-DF2 force constants of an adsorbate by finite differences in our DFT code (92 atoms): 692 s on 16 vCPUs (Intel Xeon)."]}